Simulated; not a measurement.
{"formula": "MgZrCuAg", "space_group": "F-43m", "property": "relaxed structure and formation energy", "method": {"name": "r²SCAN", "program": "dft", "known_error": "On alloys and other crystals with few anions or none in our tests, it missed measured formation enthalpies by 0.05 eV per atom and volumes by 1.5% on average. Its competing phases and elements may have used any of our builds. Put on one zero, their energies agreed within 0.13 meV per atom in nine of ten, but about one magnetic run in fifty ended in another state."}, "notes": ["A learned potential took the relaxation's first steps, and DFT finished it. No distortion of lower symmetry was looked for, except any that an order of spins or orbitals brings, so the crystal may be unstable against one.", "The hull is built from a list of measured and predicted phases of these elements, in the same method. Most of those were relaxed by a learned potential and then loosely by DFT, which in a few left the potential's cell as it was.", "In our tests the cohesive energies of 22 transition metals missed by 0.4 eV per atom on average, and a compound carries its elements' errors in proportion.", "The states at the Fermi level are averaged over about 0.1 eV.", "The formation energy is relative to hcp Mg, ω-Zr (lower in r²SCAN than its usual form), fcc Cu and fcc Ag.", "Our list of phases has no other structure of this formula, so none was compared."], "structure": {"cell": {"a": 6.548}, "sites": [["Mg", "4a", 0, 0, 0], ["Zr", "4b", 0.5, 0.5, 0.5], ["Cu", "4c", 0.25, 0.25, 0.25], ["Ag", "4d", 0.75, 0.75, 0.75]], "relaxed_in": "r²SCAN", "before_relaxation": {"source": "a calculated one from the Alexandria database", "space_group": "F-43m", "cell": {"a": 6.603}, "sites": [["Mg", "4a", 0, 0, 0], ["Zr", "4b", 0.5, 0.5, 0.5], ["Cu", "4c", 0.25, 0.25, 0.25], ["Ag", "4d", 0.75, 0.75, 0.75]]}}, "values": {"formation_energy_eV_per_atom": -0.126, "energy_above_hull_meV_per_atom": 62, "cohesive_energy_eV_per_atom": 3.67, "band_gap_eV": 0.0, "states_at_fermi_level_per_eV_per_atom": 0.41, "unenhanced_sommerfeld_coefficient_mJ_per_K2_per_mol_of_atoms": 0.96, "density_g_per_cm3": 6.79, "volume_Å3_per_atom": 17.54, "magnetic_order": "none", "dimensions_of_bonding": 3, "is_polar": false, "nearest_neighbours_Å": {"Mg–Ag": 2.84, "Mg–Cu": 2.84, "Zr–Cu": 2.84}, "neighbours": {"Mg": "4 Ag at 2.84 Å, 4 Cu at 2.84 Å and 6 Zr at 3.27 Å", "Zr": "4 Cu at 2.84 Å, 4 Ag at 2.84 Å and 6 Mg at 3.27 Å", "Cu": "4 Mg at 2.84 Å, 4 Zr at 2.84 Å and 6 Ag at 3.27 Å", "Ag": "4 Mg at 2.84 Å, 4 Zr at 2.84 Å and 6 Cu at 3.27 Å"}, "lowest_mixture_of_other_formulas": [{"formula": "MgAg", "space_group": "Pm-3m", "share_of_atoms": 0.5, "formation_energy_eV_per_atom": -0.211, "structure_is_from": "the Materials Project"}, {"formula": "Zr7Cu10", "space_group": "Cmce", "share_of_atoms": 0.327, "formation_energy_eV_per_atom": -0.183, "structure_is_from": "the Materials Project"}, {"formula": "Zr2Cu", "space_group": "I4/mmm", "share_of_atoms": 0.173, "formation_energy_eV_per_atom": -0.128, "structure_is_from": "the Materials Project"}], "energy_above_that_mixture_meV_per_atom": 62}, "notes_on_the_results": {"notes": ["No lower state came from starting with parallel or opposed spins."]}, "run_times": {"relaxation_and_ground_state": ["The learned potential PET-MAD, first guess at the structure, which DFT may not use (4 atoms): 20 s on 4 vCPUs (AMD EPYC).", "r²SCAN single point, 8 runs: from 4 s (4 atoms, 432 k-points, light settings) to 15 s (8 atoms, 256 k-points, spin-polarised, light settings) on 4 vCPUs (AMD EPYC), summing to 59 s.", "r²SCAN relaxation, 2 runs (4 atoms, 4 steps): 7 s (8×8×8 k-mesh) and 13 s (14×14×14 k-mesh) on 4 vCPUs (AMD EPYC).", "r²SCAN single point with band energies (4 atoms, 9×9×9 k-mesh, bands at 108 k-points): 8 s on 4 vCPUs (AMD EPYC).", "Together these used 7.1 vCPU-minutes."]}}